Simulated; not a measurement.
{"formula": "Cs2TaSI5", "space_group": "I4mm", "property": "electric field gradients and quadrupole couplings", "method": {"name": "r²SCAN+rVV10", "program": "dft", "known_error": "In our tests on 74 crystals, 83 quadrupole couplings of various elements lay typically 10% from the measured ones, and within 25% four times in five, though small ones can be far off."}, "notes": ["The gradients are for atoms at rest. Vzz is the tensor's principal value of largest size. A coupling is the size of eQVzz/h, for the isotope's tabulated quadrupole moment Q (Stone, IAEA, INDC(NDS)-0833, 2021). A site's number counts its element's sites in the structure's order.", "Spin–orbit coupling is left out, which can move the gradients at and beside Ta and I. In our tests it moved some heavy elements' by next to nothing, and Bi's in Bi₂Se₃ by over half.", "The remaining notes are on the crystal's structure and ground state.", "With spin–orbit coupling a gap in r²SCAN+rVV10 is usually too narrow, so it needn't be nearer the real one than the gap without."], "caution": "The crystal's structure or ground state is in some doubt; see the notes after the results.", "values": {"sites": {"Cs": {"Vzz_1e21_V_per_m2": -2.87, "asymmetry": 0.49, "isotope": "133Cs", "quadrupole_coupling_size_MHz": 0.238, "highest_NQR_line_MHz": 0.05}, "Ta": {"Vzz_1e21_V_per_m2": -27.4, "asymmetry": 0.0, "isotope": "181Ta", "quadrupole_coupling_size_MHz": 2099, "highest_NQR_line_MHz": 450}, "S": {"Vzz_1e21_V_per_m2": -7.42, "asymmetry": 0.0, "isotope": "33S", "quadrupole_coupling_size_MHz": 12.4, "highest_NQR_line_MHz": 6.22}, "I1": {"Vzz_1e21_V_per_m2": 25.6, "asymmetry": 0.0, "Vzz_axis": "along c (towards a neighbouring Ta)", "isotope": "127I", "quadrupole_coupling_size_MHz": 425, "highest_NQR_line_MHz": 128}, "I2": {"Vzz_1e21_V_per_m2": 35.7, "asymmetry": 0.36, "Vzz_axis": "towards a neighbouring Ta", "isotope": "127I", "quadrupole_coupling_size_MHz": 594, "highest_NQR_line_MHz": 174}}}, "structure": {"cell": {"a": 7.964, "c": 11.463}, "sites": [["Cs", "4b", 0, 0.5, 0], ["Ta", "2a", 0, 0, 0.221], ["S", "2a", 0, 0, 0.0305], ["I", "2a", 0, 0, 0.4863], ["I", "8c", 0.2464, 0.2464, 0.2494]], "relaxed_in": "r²SCAN+rVV10", "starting_structure": "a guess, made by putting other elements into another crystal's structure, and relaxing or resizing it with learned potentials"}, "ground_state": {"method": "r²SCAN+rVV10", "program": "dft", "energy_above_hull_meV_per_atom": 0, "magnetic_order": "none"}, "notes_on_the_results": {"notes": ["By Löwdin's projections, I1's p orbital along the axis of Vzz holds 1.72 electrons, and the two across it 1.83 each on average; I2's p orbital along the axis of Vzz holds 1.60 electrons, and the two across it 1.80 each on average. These counts move charge from anions to cations, so they compare only between sites with like neighbours, and to about 0.03 electron. In our tests such counts followed large changes of a gradient, but not always those of about 10%.", "The remaining notes are on the crystal's structure and ground state.", "At its size, the gap in r²SCAN+rVV10 is typically 20 to 40% too narrow, by our tests, and can be under half the real one."]}, "run_times": {"this_property": ["r²SCAN+rVV10 single point with electric field gradients (9 atoms, 5×5×5 k-mesh): 15 s on 4 vCPUs (AMD EPYC).", "r²SCAN+rVV10 single point (9 atoms, 5×5×5 k-mesh): 39 s on 4 vCPUs (Intel Xeon).", "Together these used 3.6 vCPU-minutes."]}}